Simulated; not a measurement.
{"subject": "Diffusion of one P adatom on bare AlN(10-10)", "series": ["Adatoms on bare AlN(10-10), in which the adatom changes", "P adatoms on bare faces of compounds and semiconductors, in which the substrate changes"], "substrate": "The cell has Al₄₈N₄₈ and one adatom, in 10.56 × 9.95 Å at 118°, and is 24.4 Å high. The slab was cut from the bulk crystal, with 4 bilayers and a bare, relaxed back. The lowest 2 are held. Its lattice constants are r²SCAN+rVV10's. The clean slab was relaxed in each semilocal method, also from one random shake, which found nothing lower by over 0.02 eV.", "method": {"r²SCAN+rVV10": "Plane-wave PAW in the DFT code, with a cutoff of 510 eV (the middle of a smooth one), 2 × 2 k-points centred on Γ, Gaussian smearing of 0.01 eV extrapolated to zero, and a dipole correction. Spin is collinear, with a free moment. Each site and saddle is converged to 0.03 eV/Å on DFT's own forces, and each saddle's DFT curvature along its path is negative or nearly zero, unless a doubt says otherwise. Forces had an SCF tolerance of 1e-6 eV an atom, which is looser than the default. Each energy had the default, and the program's search for lower electronic states.", "rev-vdW-DF2": "Converged in the same way in the same cell, with a cutoff of 510 eV. Its points began at r²SCAN+rVV10's, and it had no search of its own for other sites or paths.", "PBEsol": "Converged in the same way in the same cell, with a cutoff of 510 eV. Its points began at r²SCAN+rVV10's, and it had no search of its own for other sites or paths.", "HSE06+D3(BJ)": "Single points on r²SCAN+rVV10's structures, at 510 eV, with the search for lower electronic states. D3 has its published weights, under which its coefficients can jump along a path, so the barriers are HSE06's without it. Only each route's highest saddle was repeated.", "search": "The learned potential PET-MAD-S v1.6.0 and then PET-OMat-S v1.0.0, corrected to this case's 108 r²SCAN+rVV10 points, proposed the structures. From 14 unlike places it found 4 sites and traced 8 paths between sites. Exchange with the surface's atoms isn't covered. Every energy here is DFT's, but which sites a saddle joins, and the stability of each point in other directions, rest on that corrected potential. One more round let routes stop at minima beneath the surface that lie above the lowest site, and gave no clearly lower route on the corrected potential.", "left_out": "The energies have no zero-point or thermal part, and no spin–orbit coupling. The cell is neutral, and the surface has no defects but those named."}, "known_errors": ["Against 87 measured barriers on flat faces, mostly of metals, r²SCAN+rVV10's median error is 26% (0.08 eV), more often too high than too low, which misses our mark of 20%. Between cases that share an adatom or a substrate and differ by over 0.1 eV, it has the right order in 169 of 186 pairs, with a mean error of 47% of the mean difference. The measurements have errors too, and those of different laboratories sometimes differ severalfold. Only 9 of them aren't on metals (Ge(001), Si(001), TiO2(110), graphene), and there the median error is 31% (0.09 eV), or 26% in PBEsol.", "Against 26 measured adsorption energies of metal atoms, nearly all on metals, r²SCAN+rVV10's median error is 26% (0.53 eV; always guessing the measured median gives 15%), and it binds too strongly in 21. That misses our mark of 10%.", "A harder search from other starts, begun on another potential, was made for 19 random cases of this sort (4 slower ones, on the less symmetric faces above all, had not ended, and may do worse). It changed 1 of 18 barriers by over 0.03 eV (+0.12 eV), and 3 more had a value in only one of the searches. Rearranged structures are only met by chance, and it met one over 0.1 eV below the usual search's lowest in 4 of those cases. In one its lowest site was 0.1 eV (3%) lower.", "Thicker or wider slabs of this sort weren't tried with an adatom."], "meanings": "An adsorption energy is from the clean slab and the free atom, and is negative where the atom binds. A barrier for hopping is the highest saddle on the lowest route that was found from the adatom's lowest site to a copy of it, less that site's energy. A structure counts as rearranged, and not as a site, if an atom of the slab has left its place, or if the adatom lies over 2 Å below where it would touch the slab from above (by covalent radii).", "doubts": ["Some of these results are doubtful; see the notes after them."], "energies_eV": {"barrier for hopping, in the easiest direction": {"r²SCAN+rVV10": 1.318, "rev-vdW-DF2": 1.191, "PBEsol": 1.07, "HSE06": 1.413}, "barrier for hopping, in any other direction": {"r²SCAN+rVV10": 2.072, "rev-vdW-DF2": 2.06, "PBEsol": 2.29, "HSE06": 2.257}, "adsorption energy": {"r²SCAN+rVV10": -2.868, "rev-vdW-DF2": -2.926, "PBEsol": -3.091, "HSE06+D3(BJ)": -3.052}}, "agreement_between_methods": ["The barrier for hopping spans 0.343 eV among these 4 methods, or 27% of their mean size.", "The adsorption energy spans 0.223 eV among these 4 methods, or 7% of their mean size.", "They agree on the sign of each energy that more than one of them gives."], "rates_per_second": {"about": "At 25, 100, 250 and 400 °C, for crossing one copy of that saddle from the site that its barrier counts from, by transition-state theory with no tunnelling or recrossing. Every method takes r²SCAN+rVV10's prefactors, which treat the adatom alone, on a held slab, as a quantum harmonic oscillator. The prefactors haven't been checked against measurements, and an error of 0.1 eV in a barrier changes a rate 49-fold at 25 °C and 5.6-fold at 400 °C.", "hopping, in the easiest direction": {"prefactor": "7.9e12, 7.6e12, 7.4e12, 7.3e12 (from vibrations of 4.1, 7.5 and 10.9 THz at the site, and 5.1 and 9.0 THz across the saddle)", "r²SCAN+rVV10": "4.2e-10, 1.2e-5, 1.5e0, 1.0e3", "rev-vdW-DF2": "5.8e-8, 6.3e-4, 2.5e1, 8.9e3", "PBEsol": "6.5e-6, 2.7e-2, 3.7e2, 7.2e4", "HSE06": "1.0e-11, 6.3e-7, 1.8e-1, 1.9e2", "fastest_over_slowest": "6.3e5, 4.3e4, 2.0e3, 3.7e2"}, "hopping, in any other direction": {"prefactor": "2.7e13, 2.5e13, 2.4e13, 2.4e13 (from vibrations of 4.1, 7.5 and 10.9 THz at the site, and 1.7 and 8.3 THz across the saddle)", "r²SCAN+rVV10": "2.5e-22, 2.6e-15, 2.7e-7, 7.4e-3", "rev-vdW-DF2": "4.0e-22, 3.8e-15, 3.5e-7, 9.1e-3", "PBEsol": "5.2e-26, 3.0e-18, 2.1e-9, 1.7e-4", "HSE06": "1.9e-25, 8.4e-18, 4.4e-9, 3.0e-4", "fastest_over_slowest": "7.7e3, 1.3e3, 1.6e2, 53"}}, "routes_in_r²SCAN+rVV10": {"barrier for hopping, in the easiest direction": "The route runs along [1-210]. On the corrected potential the route has 3 moves, of 1.5, 3.1 and 1.5 Å, and advances by (-2.7, -1.5) Å.", "barrier for hopping, in any other direction": "The route runs across [1-210]. On the corrected potential the route has 2 moves, of 1.5 and 3.5 Å, and advances by (2.3, -4.4) Å."}, "sites_and_saddles_in_r²SCAN+rVV10": {"lowest site": {"nearest_neighbours_A": "1 N at 1.83, 1 Al at 2.50", "height_over_the_clean_slab's_outermost_atom_A": 1.59, "most_displaced_atom_of_the_slab": "Al, by 0.32 Å", "adatom's_Bader_charge_e": -0.12, "adatom's_Hirshfeld_moment_muB": 0.74, "cell's_moment_muB": 1.0, "highest_filled_and_lowest_empty_level_at_the_sampled_k_points_from_the_vacuum_eV": {"r²SCAN+rVV10": [-5.22, -3.49], "HSE06+D3(BJ)": [-5.61, -3.18]}, "atoms_around_the_adatom_A": "P 0.00 0.00 0.00; N 0.48 -0.91 -1.52; Al -0.94 1.76 -1.51; Al -1.21 -1.16 -2.42; Al 1.64 0.36 -2.42; N -2.04 0.51 -2.47; N 0.71 1.98 -2.47; Al 1.35 -2.52 -1.75; N -2.22 -2.43 -1.60; N 3.25 0.49 -1.60; N -1.80 3.37 -1.56; Al -3.73 0.43 -1.79; Al 1.72 3.34 -1.79"}, "saddle of the hop in the easiest direction": {"energy_over_the_lowest_site_eV": 1.318, "nearest_neighbours_A": "2 N at 2.18, 2 Al at 2.49, 1 Al at 2.75", "height_over_the_clean_slab's_outermost_atom_A": 1.52, "most_displaced_atom_of_the_slab": "Al, by 0.24 Å", "adatom's_Bader_charge_e": -0.36, "adatom's_Hirshfeld_moment_muB": 0.31, "cell's_moment_muB": 1.0, "highest_filled_and_lowest_empty_level_at_the_sampled_k_points_from_the_vacuum_eV": {"r²SCAN+rVV10": [-4.21, -3.04], "HSE06+D3(BJ)": [-4.37, -2.77]}, "adatom's_rough_share_of_the_motion_along_the_path": 0.77, "atoms_around_the_adatom_A": "P 0.00 0.00 0.00; N 1.01 1.15 -1.56; N -1.51 -0.20 -1.56; Al 1.89 -0.48 -1.55; Al -0.65 -1.84 -1.55; Al -0.56 1.05 -2.49; N 0.93 -1.75 -2.50; N -1.44 2.70 -2.40; Al 2.18 2.44 -2.25; Al -3.24 -0.45 -2.25"}, "saddle of the hop in another direction": {"energy_over_the_lowest_site_eV": 2.072, "nearest_neighbours_A": "1 Al at 2.35", "height_over_the_clean_slab's_outermost_atom_A": 2.24, "most_displaced_atom_of_the_slab": "Al, by 0.27 Å", "adatom's_Bader_charge_e": -0.56, "adatom's_Hirshfeld_moment_muB": 1.94, "cell's_moment_muB": 3.0, "highest_filled_and_lowest_empty_level_at_the_sampled_k_points_from_the_vacuum_eV": {"r²SCAN+rVV10": [-5.69, -5.22], "HSE06+D3(BJ)": [-6.06, -4.98]}, "adatom's_rough_share_of_the_motion_along_the_path": 0.88, "atoms_around_the_adatom_A": "P 0.00 0.00 0.00; Al -0.37 0.69 -2.22; N 1.07 -2.01 -2.25; N -1.46 -0.56 -3.11; N 1.28 0.90 -3.11; N -1.23 2.31 -2.38; Al -0.58 -2.23 -3.01; Al 2.18 -0.75 -3.01; Al -3.16 -0.65 -2.43; Al 2.30 2.26 -2.43"}, "other site 1": {"energy_over_the_lowest_site_eV": 0.006, "nearest_neighbours_A": "1 N at 1.81, 1 Al at 2.28", "height_over_the_clean_slab's_outermost_atom_A": 1.73, "most_displaced_atom_of_the_slab": "Al, by 0.29 Å", "adatom's_Bader_charge_e": -0.1, "adatom's_Hirshfeld_moment_muB": 0.74, "cell's_moment_muB": 1.0, "highest_filled_and_lowest_empty_level_at_the_sampled_k_points_from_the_vacuum_eV": {"r²SCAN+rVV10": [-5.22, -3.42]}, "atoms_around_the_adatom_A": "P 0.00 0.00 0.00; N -0.19 0.36 -1.77; Al 0.71 -1.33 -1.71; Al -1.88 0.16 -2.54; Al 0.91 1.65 -2.54; N -2.93 -1.07 -1.73; N 2.52 1.84 -1.73; N -0.40 -2.55 -2.58; N 2.34 -1.08 -2.58; Al -2.10 -2.62 -1.90; Al 3.35 0.29 -1.90; Al -1.74 3.26 -1.93; N -2.74 1.85 -2.56; N -0.01 3.30 -2.56"}, "other site 2": {"energy_over_the_lowest_site_eV": 1.956, "nearest_neighbours_A": "2 Al at 2.50", "height_over_the_clean_slab's_outermost_atom_A": 1.94, "most_displaced_atom_of_the_slab": "Al, by 0.20 Å", "adatom's_Bader_charge_e": -0.71, "adatom's_Hirshfeld_moment_muB": 1.69, "cell's_moment_muB": 3.0, "highest_filled_and_lowest_empty_level_at_the_sampled_k_points_from_the_vacuum_eV": {"r²SCAN+rVV10": [-5.8, -5.17]}, "atoms_around_the_adatom_A": "P 0.00 0.00 0.00; Al 1.19 0.97 -1.97; Al -1.47 -0.45 -1.97; N 0.17 -0.33 -2.86; N 0.37 2.58 -2.05; N -2.36 1.12 -2.04; Al 1.06 -1.98 -2.73; N 2.70 -1.78 -1.95; N -0.03 -3.24 -1.95; Al -1.29 2.40 -2.78; N 2.88 1.14 -2.74; N -2.56 -1.76 -2.74"}}, "clean_surface": {"band_edges_on_a_Γ_centred_2x2_mesh_from_the_vacuum_eV": {"r²SCAN+rVV10": [-5.83, -2.68], "HSE06+D3(BJ)": [-6.3, -2.43]}, "the_same_at_the_k_points_of_the_adatom's_runs,_which_can_miss_the_edges": {"r²SCAN+rVV10": [-5.83, -2.68], "HSE06+D3(BJ)": [-6.3, -2.43]}}, "free_atom": {"moment_muB": {"r²SCAN+rVV10": 3.0, "rev-vdW-DF2": 3.0, "PBEsol": 3.0, "HSE06+D3(BJ)": 3.0}}, "notes_on_the_results": {"doubts": ["The search in r²SCAN+rVV10 ended with a site or path that DFT hadn't converged and that might change a barrier.", "In r²SCAN+rVV10 and HSE06+D3(BJ) the spin differs between a site and its saddle. The barrier assumes that it changes freely, and a crossing of the two states elsewhere on the path could lie higher."]}, "run_times": ["r²SCAN+rVV10 relaxation of a clean slab (96 atoms): 56 s on 16 vCPUs (AMD EPYC).", "search for sites and paths on the learned potential PET-MAD-S v1.6.0 (97 atoms): 208 s on 8 vCPUs (Intel Xeon).", "r²SCAN+rVV10 single points that steer the search in the DFT code, 11 runs (97 atoms): 32 to 190 s each on 16 vCPUs (AMD EPYC, AMD EPYC 9755, Intel Xeon, Intel Xeon 6975P-C).", "search for sites and paths on the learned potential PET-OMat-S v1.0.0, corrected to the DFT points so far, 9 runs (97 atoms): 176 to 720 s each on 8 vCPUs (AMD EPYC, Intel Xeon).", "r²SCAN+rVV10 points that settle a minimum, and its search for lower states, in the DFT code, 3 runs (97 atoms): 246 to 598 s each on 16 vCPUs (AMD EPYC, Intel Xeon).", "r²SCAN+rVV10 points that settle a saddle, and its search for lower states, in the DFT code, 10 runs (97 atoms): 216 to 2,026 s each on 16 vCPUs (AMD EPYC, Intel Xeon).", "r²SCAN+rVV10 single point of a clean slab, with the search for lower states, in the DFT code (96 atoms): 42 s on 16 vCPUs (AMD EPYC).", "r²SCAN+rVV10 states of a free atom in the DFT code (1 atoms): 63 s on 8 vCPUs (AMD EPYC).", "r²SCAN+rVV10 single point of a clean slab, for its band edges, in the DFT code (96 atoms): 10 s on one H200.", "r²SCAN+rVV10 single points for the adatom's vibrations in the DFT code, 3 runs (97 atoms): 141 to 816 s each on 16 vCPUs (AMD EPYC, Intel Xeon).", "rev-vdW-DF2 relaxation of a clean slab, 2 runs (96 atoms): 24 to 69 s each on 16 vCPUs (AMD EPYC).", "rev-vdW-DF2 single point of a clean slab, with the search for lower states, in the DFT code (96 atoms): 47 s on 16 vCPUs (AMD EPYC).", "rev-vdW-DF2 states of a free atom in the DFT code (1 atoms): 55 s on 8 vCPUs (AMD EPYC 9755).", "rev-vdW-DF2 points that settle a saddle, and its search for lower states, in the DFT code, 2 runs (97 atoms): 319 to 434 s each on 16 vCPUs (Intel Xeon).", "rev-vdW-DF2 points that settle a minimum, and its search for lower states, in the DFT code, 2 runs (97 atoms): 95 to 194 s each on 16 vCPUs (AMD EPYC, Intel Xeon).", "PBEsol relaxation of a clean slab, 2 runs (96 atoms): 17 to 50 s each on 16 vCPUs (AMD EPYC).", "PBEsol single point of a clean slab, with the search for lower states, in the DFT code (96 atoms): 44 s on 16 vCPUs (AMD EPYC).", "PBEsol states of a free atom in the DFT code (1 atoms): 15 s on 8 vCPUs (AMD EPYC).", "PBEsol points that settle a saddle, and its search for lower states, in the DFT code, 2 runs (97 atoms): 205 to 252 s each on 16 vCPUs (AMD EPYC, Intel Xeon).", "PBEsol points that settle a minimum, and its search for lower states, in the DFT code, 2 runs (97 atoms): 98 to 141 s each on 16 vCPUs (Intel Xeon).", "HSE06+D3(BJ) single point of a clean slab, with the search for lower states, in the DFT code (96 atoms): 28 s on one H100.", "HSE06+D3(BJ) states of a free atom in the DFT code (1 atoms): 77 s on 8 vCPUs (Intel Xeon).", "HSE06+D3(BJ) single point of a clean slab, for its band edges, in the DFT code (96 atoms): 8 s on one H100.", "HSE06+D3(BJ) single points, with the search for lower states, in the DFT code (97 atoms): 71 s on one H100."]}